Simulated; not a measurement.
{"formula": "MgFe2Al9", "space_group": "P6/mmm", "property": "orbital make-up of the electronic states", "method": {"name": "r²SCAN, with Löwdin's projections of the states", "program": "our DFT code", "known_error": "In our tests on 61 crystals, our DFT code and VASP agreed within 0.05 eV on a centre and 1 point on a share nine times in ten, but another choice of orbitals often changes a share by 10 to 60% of itself, and typically moves a centre by 0.1 eV, or by 0.3 for an early metal's d and 0.7 for a metal's p."}, "notes": ["Our DFT code projects the states on free atoms' orbitals, made orthogonal by Löwdin's method, and our own script averages over energy, so counts and shares are approximate.", "A shell's centre is the mean energy of the middle 80% of its filled states, over all its element's atoms, and its marks are the means around their 10% and 90% points. Its count includes its share of the bonds, so a formally empty shell has one too.", "Energies are from the Fermi level, and states are counted down to −12 eV, or −17 for Al 3p. A shell may have gaps between its marks, so its centre is a mean and needn't be a level. Weight in a distant band can pull a mark far out, and the centre too.", "Densities of states are of both spins, and are converged to about 5%, except beside narrow peaks and in dips. Those at the Fermi level are averaged over about 0.1 eV, so beside a steep edge they take in its tail.", "The rest of the states lies in shells that aren't named, such as most elements' outer s, or in no orbital, as between the atoms. Most metals' empty p shells aren't projected on, so their neighbours' counts and shares take in part of that weight.", "The remaining notes are on the crystal's structure and ground state.", "r²SCAN puts the magnetic metals Cr, Fe and Co too low in energy beside many of their compounds, so one that has been made can seem unstable, most of all where that element is among its competing phases.", "r²SCAN can give a metal moments that are too large, or that the real one lacks, and can choose the wrong order."], "values": {"filled_shells": {"Fe 3d": {"electrons_per_atom": 7.2, "centre_eV": -1.75, "lower_mark_eV": -3.5, "upper_mark_eV": -0.7}, "Al 3p": {"electrons_per_atom": 2.2, "centre_eV": -3.8, "lower_mark_eV": -8.1, "upper_mark_eV": -0.9}}, "states_at_the_fermi_level_per_eV_per_atom": 0.31, "mean_states_per_eV_per_atom_in_ranges_from_the_fermi_level": {"−1.5 to 0 eV": 0.67, "−0.3 to 0 eV": 0.36, "0 to 0.3 eV": 0.24, "0 to 1.5 eV": 0.33}, "shares_at_the_fermi_level_percent": {"Al 3p": 37, "Fe 3d": 34, "the rest": 29}, "states_at_the_fermi_level_per_eV_per_atom_of_its_element": {"Fe 3d": 0.63, "Al 3p": 0.15}}, "structure": {"cell": {"a": 8.236, "c": 3.268}, "sites": [["Mg", "1a", 0, 0, 0], ["Fe", "2c", "1/3", "2/3", 0], ["Al", "3f", 0.5, 0, 0], ["Al", "6m", 0.1987, 0.3974, 0.5]], "relaxed_in": "r²SCAN", "starting_structure": "a guess, made by putting other elements into another crystal's structure, and relaxing or resizing it with learned potentials"}, "ground_state": {"method": "r²SCAN", "program": "our DFT code", "energy_above_hull_meV_per_atom": 60, "magnetic_order": "antiferromagnetic"}, "notes_on_the_results": {"notes": ["Within 1.5 eV of the Fermi level the density of states, per eV and atom and averaged over about 0.1 eV, is highest (1.11) at −0.85 eV. It stays above half of that from −1.83 to −0.63 eV, which reaches beyond those 1.5 eV. Within 1.5 eV of the Fermi level it is lowest (0.18) at +0.50 eV."]}, "run_times": {"this_property": ["Our DFT code, r²SCAN single point with density of states (24 atoms, 165 k-points, 800-point k-mesh for the density of states, spin-polarised): 64 s on 16 vCPUs (AMD EPYC)."]}}